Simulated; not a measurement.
{"formula": "Au2Zn3Ga", "space_group": "Pmc2_1", "property": "Mössbauer parameters", "of": {"nucleus": "197Au"}, "method": {"name": "r²SCAN", "program": "dft", "known_error": "Those of linear gold(I) were 11 to 38% too small, and those of square-planar gold(III) up to 1.9 mm/s off, most of all where the measured one is near zero."}, "notes": ["Spin–orbit coupling is left out, which can move the gradients at and beside Au. In our tests it moved some heavy elements' by next to nothing, and Bi's in Bi₂Se₃ by over half.", "The line was fitted to shifts from −1.47 to +2.45 mm/s, so one outside that range may be further off."], "structure": {"cell": {"a": 3.333, "b": 8.622, "c": 6.829}, "sites": [["Au", "2a", 0, 0.1161, 0], ["Au", "2b", 0.5, 0.3837, 0.4643], ["Zn", "2a", 0, 0.176, 0.6183], ["Zn", "2a", 0, 0.4146, 0.1568], ["Zn", "2b", 0.5, 0.3298, 0.8546], ["Ga", "2b", 0.5, 0.0979, 0.3064]], "relaxed_in": "r²SCAN", "starting_structure": "a calculated one from the Alexandria database"}, "values": {"sites": {"Au1": {"isomer_shift_mm_per_s": null, "quadrupole_splitting_mm_per_s": -2.01, "Vzz_1e21_V_per_m2": -18.1, "asymmetry": 0.55, "Vzz_axis": "towards a neighbouring Zn"}, "Au2": {"isomer_shift_mm_per_s": null, "quadrupole_splitting_mm_per_s": -1.93, "Vzz_1e21_V_per_m2": -17.9, "asymmetry": 0.33, "Vzz_axis": "towards a neighbouring Zn"}}}, "ground_state": {"method": "r²SCAN", "program": "dft", "energy_above_hull_meV_per_atom": 50, "magnetic_order": "none"}, "notes_on_the_results": {"notes": ["The parameters are for atoms at rest. Velocities are for the γ ray of 77.3 keV. The splitting has the sign of eQVzz, for the ground level's tabulated quadrupole moment Q of +547 mb (Stone, IAEA, INDC(NDS)-0833, 2021). A site's number counts its element's sites in the structure's order.", "At Au1 the isomer shift comes out as +3.98 mm/s.", "At Au2 the isomer shift comes out as +3.71 mm/s.", "By Löwdin's projections in the DFT code, Au1's d orbitals hold 9.65 electrons, and dxy + dx²−y² − (dxz + dyz)/2 − dz² is −0.01, with z along the axis of Vzz; Au2's d orbitals hold 9.74 electrons, and dxy + dx²−y² − (dxz + dyz)/2 − dz² is +0.03, with z along the axis of Vzz. These counts move charge from anions to cations, so they compare only between sites with like neighbours, and to about 0.03 electron. A positive imbalance makes Vzz more positive, but uneven p orbitals, which aren't counted, often outweigh it.", "The isomer shift is against a source in Pt, from the density at the nucleus by a straight line that is fitted to the measured shifts of 12 sites. It misses those by nearly a fifth of their range, so the shift isn't given as a value."]}, "run_times": {"this_property": ["r²SCAN single point with electric field gradients (12 atoms, 980 k-points): 80 s on 4 vCPUs (Intel Xeon).", "r²SCAN single point with electric field gradients on a coarser k-mesh as a check (12 atoms, 440 k-points): 28 s on 4 vCPUs (Intel Xeon).", "r²SCAN single point (12 atoms, 440 k-points): 69 s on 4 vCPUs (AMD EPYC).", "Together these used 12 vCPU-minutes."]}}